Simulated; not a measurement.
{"material": "Tm on AlGaAs₂(110)", "family": "semiconductors under one contact", "design": {"semiconductor": "AlGaAs2", "face": "(110)", "contact": "Tm"}, "name": "Tm on AlGaAs₂(110)", "semiconductor": "AlGaAs2", "semiconductor_face": "(110)", "contact": "Tm", "contact_structure": "hcp", "contact_space_group": "P6_3/mmc", "spin": "none, so any magnetic order is left out", "terminating_element": null, "segregated_element": null, "method": "Periodic cells of alternating semiconductor and contact, each with two interfaces and its own orientation of the contact, which takes the strain. The learned potential PET-MAD chose each cell's endings and arrangement. Our DFT code then relaxed all but the semiconductor's middle in r²SCAN (PAW, 480 eV). A barrier joins r²SCAN's Fermi level to the bulk's HSE06 band edges through the electrostatic potential in that middle, with spin–orbit coupling in the valence edge. It and the interface energy are means of the cell's two interfaces. The interface energy is against the bulk semiconductor and the strained contact, whose strain energy is the learned potential's, at the chemical potentials given, which are in the middle of any range that is left free, and against the pure element for any added atoms. That with no reservoir has each cell at the potentials that favour it least, of those that the two crystals allow with the difference between the two mixed elements held as given. A relaxation has settled once its forces are under 0.12 eV/Å and the next step promises under 0.03 eV, or once they are under 0.35 eV/Å and two steps have gained under 0.03 eV.", "check_against_measurements": {"summary": "The calculated electron barriers were compared with 84 published values, for cleanly laid metals and a few silicides on 16 semiconductors, and their difference between two semiconductors under one contact was 0.42 eV off (root mean square), or 0.38 eV without two partly finished cases. Diamond, SiC, GaN and ZnO were then set aside, as their barriers had been 0.6 to 1.2 eV off in separate checks of changing the contact, and on the other eleven it was 0.30 eV off, against 0.58 eV for predicting none, with barriers that were 0.16 eV too low on average, and nearly 0.4 eV on ZnS, ZnTe and CdTe. The difference between two contacts on one III–V crystal was worse than predicting none, and so was that between two nitrides or other such compounds on Si or Ge. On Ge, counting a later comparison, six of the seven contacts that were calculated under 0.35 eV measure 0.49 to 0.60. The ordered alloys, InAs, GaSb, AlSb, AlP, BP, BAs, BeTe, CdSe, the polar faces of CdS, compound contacts on any of these but Si and Ge, hole barriers, interface energies and the effect of changing the face are unchecked.", "properties": {"electron barrier": {"bar": "missed, with an error in a change of 0.42 eV, against a bar of 0.40 and 1.50 for predicting no change, once two partly finished cases are counted", "least_change_taken_as_resolved": "0.45 eV"}}, "failed": {"a barrier's change between two contacts on one III–V crystal": "an error in a change of 0.22 eV, against a bar of 0.40 and 0.17 for predicting no change", "a barrier's change between two nitrides or other such compounds on Si or Ge": "an error in a change of 0.36 eV, against a bar of 0.40 and 0.26 for predicting no change"}}, "known_limit": "Where our DFT code holds a lanthanide's 4f shell in the core, it uses pslibrary's PAW files with an added f projector. That projector was set by agreement with VASP, so a repeat in VASP isn't wholly independent.", "notes": ["arsenic's chemical potential is against its layers as r²SCAN relaxed them, which lie much further apart than in grey arsenic", "the 4f electrons of Tm are held in the core, as for a trivalent atom", "every interface is clean and at 0 K; the search lets the outer 3 to 4 Å of each crystal mix, which for a reactive metal can take up most or all of the contact, as that may be only 11 Å thick", "the search is short and can miss the lowest arrangement, and the barriers have no image lowering or band bending", "the k-mesh is shifted to leave out the zone's centre, so states at a band's very edge aren't sampled; a negative barrier means that the Fermi level lies in the band, and its size is rough", "VASP supplied the band edges' small steps from the k-mesh to the true extrema, and the spin–orbit shift", "the learned potential was given Y in place of Tm", "the two mixed elements' chemical potentials differ as the energies of formation of AlAs and GaAs do, or as nearly as the contact allows", "AlGaAs₂ is an ordered crystal, which stands for the alloy with equal parts", "a parent compound's calculated gap is 0.2 to 0.4 eV too narrow, so this crystal's is probably narrower than the real alloy's"], "caution": "Some of these results are doubtful; see the notes after them.", "electron_barrier_eV": 0.74, "hole_barrier_eV": 1.0, "hse06_band_gap_eV": 1.74, "interface_energy_J_per_m2": -2.8, "interface_energy_with_no_reservoir_J_per_m2": -2.33, "values_are": "means over the cells", "cells_without_a_result": 0, "barrier_standard_error_eV": 0.53, "barrier_standard_error_is": "from the difference between a cell's two interfaces", "chemical_potentials_against_the_elements_eV": {"Al": -0.79, "Ga": -0.45, "As": -0.45, "Tm": 0.0}, "cells": [{"contact_face": "(10-11)", "contact_strains_percent": [6.3, -4.7], "area_angstrom2": 45.5, "formula": "Al13As31Ga12Tm17", "electron_barrier_eV": 0.74, "hole_barrier_eV": 1.0, "interface_energy_J_per_m2": -2.8, "rough_electron_barriers_at_the_semiconductors_upper_and_lower_faces_from_the_field_in_its_middle_eV": [0.21, 1.27], "depth_of_the_deepest_atom_whose_bonding_differs_from_the_bulks_angstrom": 3.8, "k_mesh": [4, 4, 1], "largest_force_eV_per_angstrom": 0.111, "relaxation_settled": true, "thickest_mixed_layer_angstrom": 5.5, "contact_atoms": 17, "contact_atoms_over_3.6_angstrom_from_the_semiconductors": 0, "structure_from_the_learned_potential": {"lattice_angstrom": [[4.015, 5.667, 0.0], [-4.015, 5.667, 0.0], [-0.777, 2.307, 39.419]], "species": ["Tm", "Tm", "Tm", "Tm", "As", "As", "As", "Tm", "Tm", "Tm", "As", "As", "As", "Al", "Al", "Ga", "As", "As", "Ga", "Al", "As", "Al", "As", "Ga", "As", "Ga", "As", "Al", "Al", "As", "As", "Ga", "As", "Ga", "As", "Al", "Al", "As", "As", "Ga", "As", "Ga", "As", "Al", "Al", "As", "As", "Ga", "As", "Ga", "As", "Al", "As", "Al", "As", "Ga", "As", "As", "Tm", "Tm", "Al", "Ga", "As", "Tm", "Tm", "Tm", "Tm", "As", "As", "Tm", "Tm", "Tm", "Tm"], "cartesian_positions_angstrom": [[-2.041, 4.303, -18.918], [2.598, 3.429, -18.653], [0.762, 6.377, -18.677], [3.836, 7.015, -18.099], [-1.625, 6.621, -17.147], [1.739, 8.398, -16.581], [2.262, 5.04, -16.502], [-0.455, 4.583, -15.423], [-0.836, 8.464, -15.003], [2.629, 6.654, -14.26], [-0.002, 6.388, -13.36], [0.657, 2.65, -13.713], [-0.463, 10.263, -12.387], [0.99, 4.428, -12.11], [-0.136, 7.976, -11.518], [3.968, 5.899, -10.278], [-1.822, 6.985, -10.017], [1.843, 7.263, -10.082], [0.132, 5.365, -9.941], [-1.926, 8.462, -8.043], [-0.028, 10.046, -8.156], [1.932, 8.547, -8.023], [0.03, 4.114, -7.902], [4.015, 5.667, -6.022], [-2.007, 7.089, -6.022], [0.0, 5.667, -6.022], [2.007, 7.089, -6.022], [2.007, 2.833, -4.015], [2.007, 8.5, -4.015], [0.0, 9.911, -4.015], [0.0, 4.245, -4.015], [4.015, 5.667, -2.007], [-2.007, 7.089, -2.007], [0.0, 5.667, -2.007], [2.007, 7.089, -2.007], [-2.007, 8.5, 0.0], [2.007, 8.5, 0.0], [0.0, 9.911, 0.0], [0.0, 4.245, 0.0], [4.015, 5.667, 2.007], [-2.007, 7.089, 2.007], [0.0, 5.667, 2.007], [2.007, 7.089, 2.007], [-2.007, 8.5, 4.015], [2.007, 8.5, 4.015], [0.0, 9.911, 4.015], [0.0, 4.245, 4.015], [4.015, 5.667, 6.022], [-2.007, 7.089, 6.022], [0.0, 5.667, 6.022], [2.007, 7.089, 6.022], [1.964, 8.568, 7.902], [0.006, 4.332, 8.1], [-1.941, 8.496, 7.997], [-0.011, 10.019, 8.197], [-0.024, 6.182, 9.892], [2.188, 7.215, 9.93], [-2.155, 7.321, 10.134], [-2.23, 4.401, 10.64], [2.166, 4.515, 10.802], [2.309, 7.493, 12.466], [-0.085, 4.115, 12.707], [-3.951, 5.677, 12.716], [-0.904, 7.088, 12.76], [1.439, 9.532, 14.301], [1.736, 5.204, 14.713], [0.443, 1.812, 14.972], [-0.911, 8.42, 15.578], [-0.69, 4.051, 16.363], [0.586, 10.194, 17.58], [-0.579, 6.535, 17.76], [2.732, 7.364, 18.058], [1.465, 3.652, 18.094]]}, "structure_relaxed_in_r2scan": {"lattice_angstrom": [[4.015, 5.667, 0.0], [-4.015, 5.667, 0.0], [-0.854, 2.509, 38.883]], "species": ["Tm", "Tm", "Tm", "Tm", "As", "As", "As", "Tm", "Tm", "Tm", "As", "As", "As", "Al", "Al", "Ga", "As", "As", "Ga", "Al", "As", "Al", "As", "Ga", "As", "Ga", "As", "Al", "Al", "As", "As", "Ga", "As", "Ga", "As", "Al", "Al", "As", "As", "Ga", "As", "Ga", "As", "Al", "Al", "As", "As", "Ga", "As", "Ga", "As", "Al", "As", "Al", "As", "Ga", "As", "As", "Tm", "Tm", "Al", "Ga", "As", "Tm", "Tm", "Tm", "Tm", "As", "As", "Tm", "Tm", "Tm", "Tm"], "cartesian_positions_angstrom": [[-2.152, 4.314, -18.684], [2.542, 3.434, -18.516], [0.726, 6.417, -18.468], [3.808, 7.053, -18.08], [-1.662, 6.647, -17.046], [1.758, 8.411, -16.425], [2.365, 5.073, -16.423], [-0.342, 4.56, -15.433], [-0.8, 8.486, -14.949], [2.615, 6.679, -14.211], [-0.013, 6.367, -13.381], [0.68, 2.626, -13.743], [-0.48, 10.257, -12.392], [0.994, 4.402, -12.138], [-0.153, 7.962, -11.542], [3.963, 5.893, -10.288], [-1.834, 6.972, -10.027], [1.847, 7.28, -10.114], [0.138, 5.354, -9.959], [-1.932, 8.454, -8.054], [-0.031, 10.046, -8.154], [1.936, 8.544, -8.037], [0.03, 4.116, -7.897], [4.015, 5.667, -6.022], [-2.007, 7.089, -6.022], [0.0, 5.667, -6.022], [2.007, 7.089, -6.022], [2.007, 2.833, -4.015], [2.007, 8.5, -4.015], [0.0, 9.911, -4.015], [0.0, 4.245, -4.015], [4.015, 5.667, -2.007], [-2.007, 7.089, -2.007], [0.0, 5.667, -2.007], [2.007, 7.089, -2.007], [-2.007, 8.5, 0.0], [2.007, 8.5, 0.0], [0.0, 9.911, 0.0], [0.0, 4.245, 0.0], [4.015, 5.667, 2.007], [-2.007, 7.089, 2.007], [0.0, 5.667, 2.007], [2.007, 7.089, 2.007], [-2.007, 8.5, 4.015], [2.007, 8.5, 4.015], [0.0, 9.911, 4.015], [0.0, 4.245, 4.015], [4.015, 5.667, 6.022], [-2.007, 7.089, 6.022], [0.0, 5.667, 6.022], [2.007, 7.089, 6.022], [1.957, 8.536, 7.925], [0.008, 4.302, 8.084], [-1.929, 8.49, 8.022], [0.008, 10.001, 8.204], [0.074, 6.069, 9.913], [2.272, 7.134, 9.883], [-2.018, 7.329, 10.167], [-2.206, 4.382, 10.644], [2.344, 4.49, 10.855], [2.305, 7.488, 12.389], [-0.062, 4.148, 12.637], [-3.829, 5.765, 12.69], [-0.919, 7.042, 12.737], [1.365, 9.44, 14.159], [1.797, 5.251, 14.638], [0.356, 1.94, 14.853], [-0.965, 8.439, 15.478], [-0.79, 4.206, 16.183], [0.457, 10.349, 17.357], [-0.68, 6.573, 17.755], [2.607, 7.499, 17.735], [1.377, 3.705, 17.902]]}}], "notes_on_the_results": {"notes": ["in cell 1 the two interfaces together are rich in the semiconductor's anions, as the search could choose among a face's endings and add atoms; a real contact with fewer to draw on could have another barrier", "in cell 1 none of the contact's atoms is clear of the semiconductor's, so the Fermi level is the reacted layer's, which needn't be a metal", "in its cell the two crystals have mixed, so the interface isn't abrupt: the barrier there is that of the mixed layer found, and not of the contact's own crystal and face, and the interface energy includes the heat of that reaction, as far as this thin cell and short search let it go", "the search could add or remove atoms at the chemical potentials given, as if from a reservoir, and the interface energy includes what that gained; had the two crystals been their only source, with pure elements left over or the alloy's proportions shifted, the same cells would give −2.33 J/m², or less if those elements reacted in turn", "in cell 1 the thin contact has sheared, changed its structure or lost its order, as most atoms in its middle have left its crystal's sites, and the interface energy includes what that gained", "the learned potential has this contact's own cell up to 4% from r²SCAN's, so its choice of cells, and the strain energy that the interface energy rests on, are less sure"]}, "run_times": ["structure search with the learned potential PET-MAD, 3 runs (73 to 207 atoms): 272 to 1,057 s each on 16 vCPUs (AMD EPYC, Intel Xeon).", "r²SCAN relaxation in our DFT code (73 atoms): 68 s on 16 vCPUs (AMD EPYC).", "r²SCAN single point in our DFT code (73 atoms): 211 s on 16 vCPUs (AMD EPYC)."]}